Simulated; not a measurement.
{"title": "Diffusion of Zn through Ni₃Si, by Ni vacancies", "series": ["Guests in Ni₃Si, on the Ni site", "Zn in silicides, on a metal's site"], "method": "Plane-wave PAW DFT in our DFT code, in a neutral periodic cell of the ideal crystal, of fixed size, at 0 K, with no zero-point energy or spin–orbit coupling. The learned potential PET-MAD-S 1.6 proposed starting structures, and gives none of the values. r²SCAN relaxed them with quicker settings: a 2×2×2 k-mesh, a smearing of 0.2 eV, coarser grids, larger cores for a host's late metals, and plane waves that fade out around 390 eV. r²SCAN's energies are single points at those structures, on a 7×7×7 mesh (interpolated from a coarser one) with that cutoff at 510 eV and a search for lower electronic and magnetic states, and are extrapolated from a smearing of 0.1 eV to none. PBEsol, RPBE and optB86b-vdW gave single points on the coarse mesh, with spin only where r²SCAN has moments and with those structures stretched to each one's own lattice, and take r²SCAN's correction for the mesh.", "search": "The potential found 9 forms and tried 42 paths between them. r²SCAN then made 10 relaxations, screened the saddles that could matter by single points, and made 5 climbing-image elastic bands, from bent starts. No saddle's vibrations were calculated. The search allows one vacancy, within 4.5 Å of the guest, and at most one host atom on a wrong site, so it leaves out clusters of vacancies. This is diffusion through the perfect lattice, while in a real film grain boundaries are often much faster.", "definitions": "The migration barrier is the highest saddle of the lowest path found on which the guest can travel without end, over the defect's lowest form. The pair has to travel as a whole, so the vacancy must also get round the guest, or leave it and come back. A binding energy is positive where the two attract. The activation energies are the highest saddle over the lone guest on its site, with and without the cost of making the vacancy, and hold at low temperature while few guests are paired. But where a vacancy costs less than the binding energy, most guests on these sites are paired in equilibrium, so the one with equilibrium vacancies counts from the pair, and equals the migration barrier. Clusters aren't allowed for. A guest that prefers another sort of site has to pay that difference too. A removed host atom goes to a reservoir at either of two limits. Each is where the host meets that pure element (face-centred cubic Ni; diamond-cubic Si) or, if that comes first, where the other element's vacancies cost nothing. Each method has its own limits, which are named as in r²SCAN. These are outer bounds, which ignore antisites, the host's other compounds and any that the guest would form. A relaxation volume is by how much the defect would swell a free crystal, and directions are on the conventional cell's three axes.", "known_errors": "Against measurements, the main method's activation energies with equilibrium vacancies, taken at a pure element's chemical potential or midway between the two and not at these records' narrower limits, were 51% off on average (2.25 eV, and at worst 101% too high, for Mo in MoSi₂) for 10 cases in TiC, ZrC, NbC, NiAl, MoSi₂, TiSi₂, CoSi₂ and TiN, and 9 were too high. That misses our mark for the values. The other functionals erred alike. The cell's size and the search's limits explain a part. The rest, which wasn't tested, is probably that real samples are off stoichiometry, and diffuse by clusters of defects or along boundaries. So diffusion in a real film may be many decades faster. The barrier wasn't checked apart from the other terms. In tests, a final mesh 1.6 times as dense moved 9 barriers by 0.01 eV on average (0.4% of their size, and 0.03 eV at most), and 21 vacancies' formation energies by 0.03 eV on average (1.4% of their size, and 0.13 eV at most). Cells of twice the size moved 14 barriers by 0.09 eV on average (3.0% of their size, and 0.39 eV at most), and 12 vacancies' formation energies by 0.07 eV on average (2.3% of their size, and 0.29 eV at most). VASP in our DFT code's place moved 7 barriers by 0.01 eV on average (0.3% of their size, and 0.02 eV at most), and 4 vacancies' formation energies by 0.01 eV on average (0.3% of their size, and 0.02 eV at most). The search can miss a lower path or form. Of 53 routes that a test searched again, twice as hard and with other potentials, 4 ended with a saddle or a resting form over 0.1 eV lower, and 2 with one that much higher, by up to 23% of the barrier. Binding energies are less sure in proportion. The denser mesh moved 7 of them by 0.03 eV on average (9% of their size, and 0.06 eV at most), and the larger cells moved 10 by 0.04 eV (10%, and 0.14 eV at most).", "doubts": ["Some of these results are doubtful; see the notes after them."], "host": {"name": "Ni₃Si", "structure": "Cu₃Au type", "space_group": "Pm-3m (221)", "r²SCAN lattice constants, Å": [3.464, 3.464, 3.464], "r²SCAN bulk modulus, GPa": 240, "supercell": "108 sites, at least 10.39 Å from their images", "formation energy, eV per atom": {"r²SCAN": -0.43, "PBEsol": -0.53, "RPBE": -0.43, "optB86b-vdW": -0.45}, "r²SCAN mean Bader charges, e": {"Ni": -0.16, "Si": 0.47}, "r²SCAN chemical potentials, in eV from the pure elements'": {"Ni-rich": {"Ni": 0.0, "Si": -1.74}, "Si-rich": {"Ni": -0.58, "Si": 0.0}}}, "values": {"migration barrier, eV": {"r²SCAN": 1.12, "PBEsol": 1.1, "RPBE": 0.91, "optB86b-vdW": 0.98}, "vacancy's formation energy, eV": {"against pure Ni": {"r²SCAN": 1.57, "PBEsol": 1.7, "RPBE": 1.43, "optB86b-vdW": 1.56}, "Ni-rich": {"r²SCAN": 1.57, "PBEsol": 1.7, "RPBE": 1.43, "optB86b-vdW": 1.56}, "Si-rich": {"r²SCAN": 0.99, "PBEsol": 1.0, "RPBE": 0.86, "optB86b-vdW": 0.96}}, "activation energy with equilibrium vacancies, eV": {"Ni-rich": {"r²SCAN": 2.53, "PBEsol": 2.65, "RPBE": 2.19, "optB86b-vdW": 2.39}, "Si-rich": {"r²SCAN": 1.95, "PBEsol": 1.94, "RPBE": 1.62, "optB86b-vdW": 1.79}}, "binding energy of the lowest pair, eV": {"r²SCAN": 0.15, "PBEsol": 0.15, "RPBE": 0.15, "optB86b-vdW": 0.15}, "activation energy at a fixed concentration of vacancies, eV": {"r²SCAN": 0.97, "PBEsol": 0.95, "RPBE": 0.75, "optB86b-vdW": 0.83}, "r²SCAN binding energy of a pair 4.24 Å apart, partly with the quicker settings, eV": 0.0, "the path's highest hop that moves the guest": {"in which": "the guest moves 2.23 Å", "its top over the lowest pair, eV": {"r²SCAN": 0.68, "PBEsol": 0.65, "RPBE": 0.53, "optB86b-vdW": 0.57}}, "directions": "That barrier is for travel in all three dimensions.", "agreement": "r²SCAN, PBEsol, RPBE and optB86b-vdW put the migration barrier from 0.91 to 1.12 eV, a spread of 19% of r²SCAN's value."}, "rates": {"about": "Each is log₁₀ of a rate in s⁻¹, as ν exp(−E/kT) with that functional's energy. ν is 4.1 THz, the frequency in a sine-shaped well of the limiting hop's r²SCAN height, length and mass. That leaves out the entropy and the number of equivalent hops, which can add two or more decades, and an error of 0.1 eV is 0.75 decades at 400 °C.", "one pair's passages over the highest saddle": {"100 °C": {"r²SCAN": -2.6, "PBEsol": -2.2, "RPBE": 0.4, "optB86b-vdW": -0.6}, "400 °C": {"r²SCAN": 4.2, "PBEsol": 4.4, "RPBE": 5.8, "optB86b-vdW": 5.3}, "800 °C": {"r²SCAN": 7.3, "PBEsol": 7.5, "RPBE": 8.4, "optB86b-vdW": 8.0}}}, "the lowest form, in r²SCAN": {"form": "The guest is on a site of Ni, 0.11 Å from its centre. Empty site: Ni (2.3 Å from the guest).", "guest's nearest atoms' distances, Å": {"Ni": [2.39, 2.39, 2.42, 2.44, 2.47, 2.47, 2.52], "Si": [2.53, 2.53, 2.61, 2.61]}, "guest's Bader charge, e": 0.27, "guest's Bader volume, Å³": 10.8, "guest's moment, μB": 0.0, "relaxation volume, Å³": -0.2, "atoms around the guest (x y z from it, Å)": "Ni 1.74 0.04 1.64; Ni -1.74 0.04 1.64; Ni 0.00 -1.65 -1.77; Ni 0.00 1.80 1.64; Ni 1.74 0.09 -1.75; Ni -1.73 0.09 -1.75; Ni 0.00 1.82 -1.74; Si -1.84 -1.73 -0.08; Si 1.84 -1.73 -0.08; Si -1.80 1.89 -0.05; Si 1.80 1.89 -0.05; Ni 0.00 -3.32 -0.04; Ni 0.00 0.04 3.36; Ni -3.48 0.09 -0.06; Ni 3.48 0.09 -0.06; Ni 0.00 0.10 -3.50"}, "the highest saddle, in r²SCAN": {"on a hop in which": "an atom of Ni moves 2.38 Å", "that atom's nearest atoms' distances, Å": {"Si": [2.21, 2.22], "Zn": [2.32], "Ni": [2.35, 2.55, 2.55, 2.77, 2.77]}, "guest's nearest atoms' distances, Å": {"Ni": [2.32, 2.4, 2.4, 2.4, 2.41, 2.43, 2.43], "Si": [2.55, 2.58, 2.58, 2.64]}, "guest's Bader charge, e": 0.23, "guest's Bader volume, Å³": 10.4, "guest's moment, μB": 0.0, "relaxation volume, Å³": 1.8, "atoms around the guest (x y z from it, Å)": "Ni 1.01 -1.01 1.83; Ni 0.00 -1.76 -1.64; Ni 1.76 0.00 -1.64; Ni 0.00 1.76 -1.64; Ni -1.76 0.00 -1.64; Ni 0.12 1.62 1.80; Ni -1.62 -0.12 1.80; Si -1.80 1.80 0.11; Si 1.81 1.83 0.08; Si -1.83 -1.81 0.08; Si 1.86 -1.86 -0.02; Ni 0.00 0.00 -3.33; Ni 3.37 -0.01 0.16; Ni 0.01 -3.37 0.16; Ni -3.44 -0.01 0.13; Ni 0.01 3.44 0.13"}, "path": {"about": "Energies here are r²SCAN's with the quicker settings, over form A, which is the lowest with the final ones. These hops can be repeated without end, and each round advances the guest by 2.0 Å along [1 -1 1] on average.", "forms": {"A": {"energy, eV": 0.0, "form": "The guest is on a site of Ni, 0.11 Å from its centre. Empty site: Ni (2.3 Å from the guest)."}, "B": {"energy, eV": 0.17, "form": "The guest is on a site of Ni, 0.02 Å from its centre. Empty site: Ni (3.5 Å from the guest)."}}, "hops": [{"from": "A", "to": "B", "in which": "an atom of Ni moves 2.28 Å", "top, eV": 1.12}, {"from": "B", "to": "A", "in which": "an atom of Ni moves 2.28 Å", "top, eV": 1.12}, {"from": "A", "to": "A", "in which": "an atom of Ni moves 2.38 Å", "top, eV": 1.13}, {"from": "A", "to": "A", "in which": "the guest moves 2.23 Å", "top, eV": 0.69}]}, "notes_on_the_results": {"doubts": ["A host atom's hop limits the path, and atoms can take wrong sites well under its top. Cycles with two host atoms on wrong sites weren't tried, so the barrier is an upper bound."]}, "run_times": ["r²SCAN relaxation of the perfect supercell, in our DFT code (108 atoms): 38 s on 16 vCPUs (AMD EPYC).", "r²SCAN single points at the full cutoff, on the fine mesh with a search for lower electronic states, and on the coarse mesh, in our DFT code, 8 runs (107 to 108 atoms): 46 to 85 s each on one H100.", "single points in PBEsol, RPBE, optB86b-vdW, in our DFT code, 4 runs (107 to 108 atoms): 11 to 59 s each on one H100.", "relaxations of a reference crystal or molecule in each functional, in our DFT code, 8 runs (1 to 8 atoms): 6 to 20 s each on 8 vCPUs (AMD EPYC).", "a search for forms and paths with the learned potential PET-MAD-S 1.6, which only proposes structures (107 atoms): 546 s on 8 vCPUs (AMD EPYC).", "a stretch of the search for the lowest path, which is many r²SCAN relaxations and elastic bands, in our DFT code (107 atoms): 90 s on one H100.", "a search for single sites' forms with the learned potential PET-MAD-S 1.6, which only proposes structures, 2 runs (107 to 108 atoms): 82 to 270 s each on 4 vCPUs (AMD EPYC, Intel Xeon).", "r²SCAN relaxations of one site, in our DFT code, 2 runs (107 to 108 atoms): 102 to 121 s each on 8 vCPUs (AMD EPYC, Intel Xeon Platinum 8488C)."]}